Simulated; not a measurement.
{"formula": "C7H8N6O2S", "space_group": "P-1", "property": "band gap under pressure", "method": {"name": "r²SCAN+rVV10, from cells of slightly less and more volume with the shape and atoms relaxed, at 0 K", "program": "dft", "known_error": "In our tests of r²SCAN on nine mostly stiff crystals without moments, the gap's dE/d ln V was on average 1.0 eV from the measured one and its dE/dP 7 meV per GPa, though a soft crystal's error per GPa can be many times that."}, "notes": ["Its molecules, chains or layers are only weakly bound to one another, so the modulus, and any slope per GPa, is rough."], "caution": "Some of these results are doubtful; see the notes after them.", "structure": {"cell": {"a": 7.248, "b": 8.277, "c": 8.324, "alpha": 101.28, "beta": 95.31, "gamma": 102.84}, "sites": [["C", "2i", 0.0114, 0.2242, 0.4032], ["C", "2i", 0.1982, 0.3462, 0.4057], ["C", "2i", 0.2051, 0.5003, 0.1762], ["C", "2i", 0.256, 0.4667, 0.0205], ["C", "2i", 0.2693, 0.0038, 0.6318], ["C", "2i", 0.3044, 0.2628, 0.1253], ["C", "2i", 0.3654, 0.1107, 0.1544], ["H", "2i", 0.1507, 0.6002, 0.2446], ["H", "2i", 0.1939, 0.469, 0.4797], ["H", "2i", 0.3165, 0.3054, 0.4631], ["H", "2i", 0.2801, -0.0039, 0.0679], ["H", "2i", 0.3537, 0.0933, 0.2798], ["H", "2i", 0.4042, 0.2348, 0.7747], ["H", "2i", 0.5148, 0.1244, 0.1359], ["H", "2i", 0.4701, 0.851, 0.3834], ["O", "2i", 0.2054, 0.7037, 0.944], ["O", "2i", 0.3004, 0.5195, 0.7672], ["N", "2i", 0.1111, 0.7405, 0.5001], ["N", "2i", 0.2362, 0.3689, 0.2413], ["N", "2i", 0.2538, 0.569, 0.9033], ["N", "2i", 0.2706, 0.8684, 0.5172], ["N", "2i", 0.3161, 0.3208, 0.989], ["N", "2i", 0.4084, 0.1467, 0.6716], ["S", "2i", 0.0616, 0.9789, 0.7247]], "relaxed_in": "r²SCAN+rVV10", "starting_structure": "a measured one from the Crystallography Open Database"}, "values": {"gap_slope_with_pressure_meV_per_GPa": 45.3, "gap_slope_with_log_volume_eV": -0.63, "least_direct_gap_slope_with_log_volume_eV": -0.71, "hydrostatic_bulk_modulus_GPa": 13.8}, "ground_state": {"method": "r²SCAN+rVV10", "program": "dft", "energy_above_hull_meV_per_atom": 335, "band_gap_eV": 1.98, "magnetic_order": "none"}, "notes_on_the_results": {"notes": ["With 2% less and more volume (steps of 0.02 in ln V), and the shape and atoms relaxed, the pressure changes by +0.30 and −0.25 GPa, which is a bulk modulus of 13.8 GPa. Each 1% of volume changes a by 0.77%, b by 0.15% and c by 0.02%, and the angles too.", "The r²SCAN+rVV10 gap changes by +16 meV when squeezed and by −9 meV when stretched, so dE/d ln V is −0.63 eV and dE/dP is 45.3 meV per GPa. The two sides differ, so that slope is rough.", "The least direct gap changes by +17 meV when squeezed and by −11 meV when stretched, so its dE/d ln V is −0.71 eV and its dE/dP is 51.1 meV per GPa.", "A slope of under 1 eV in the volume is within the method's error, so even its sign is unsure.", "The remaining notes are on the crystal's structure and ground state.", "Its volume ends 7% smaller and its cell's a ends 7% shorter than in the measured structure from which it began. The calculation leaves out thermal and zero-point expansion.", "In our tests on crystals of molecules, so narrow a gap in r²SCAN+rVV10 was typically 25 to 40% narrower than HSE06's, which may itself be too narrow."]}, "run_times": {"this_property": ["r²SCAN+rVV10 relaxation in a fixed cell, 11 runs (48 atoms, 96 k-points): from 27 s (1 step) to 2.7 min (11 steps) on 16 vCPUs (Intel Xeon), summing to 20 min.", "r²SCAN+rVV10 single point with band energies, 3 runs (48 atoms): from 19 s (24 k-points, bands at 53 k-points) to 25 s (18 k-points, bands at 54 k-points) on 16 vCPUs (Intel Xeon), summing to 64 s.", "Together these used 5.6 vCPU-hours."]}}